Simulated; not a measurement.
{"formula": "Al7BN8", "space_group": "Cm", "property": "point defect", "of": {"defect": "Na on B's site"}, "method": {"name": "DD-RSH-CAM supercell at one k-point, with the atoms relaxed from where r²SCAN left them after a search in PBEsol, and corrected for its size, with r²SCAN's changes of energy in a larger supercell of 240 atoms", "program": "VASP 6.6.1, with our DFT code for the band gap and the permittivities, and pydefect 0.10.1 for the correction", "known_error": "This sort of defect wasn't checked systematically, but donors' levels deeper than 0.1 eV were 0.4 eV from measured ones on average, and anion vacancies' 0.2 eV; those tests had no larger supercell and no relaxation in the hybrid. This method failed a later check on impurities of many sorts, though it would have passed without the cases in Ge. It missed 6 of 24 measured levels, and we allowed at most a fifth. With each missed one put at a band edge, it was off by 19% of the gap on average, and a guess of mid-gap by 28%. That leaves out 82 more, which it hadn't settled or hadn't been run for. Of the 17 in hosts other than Ge it missed 3, and was off by 14%, against that guess's 25%."}, "notes": ["Charges from +2 to −2 were calculated, in a supercell of 96 atoms whose images lie 9.8 Å apart. There, at one mean-value k-point, away from Γ, VASP relaxed 34 defect structures with PBEsol, and then, with r²SCAN, the best at each charge that the defect held. A relaxation stops, often at its first step in the second functional, once it is predicted to gain under 4 meV more in the first or 8 meV in the second, and that gain is counted. One that runs out of steps may have up to 50 meV left. The size correction (after Kumagai and Oba) uses a static permittivity of 8.9 to 9.6 by axis.", "This Na has no valence electron left to give once the defect's charge is −2, so at 0 the further holes are on the host's atoms. Only the nearest neighbours are listed, so longer bonds may be left out.", "The remaining notes are on the crystal's structure and ground state.", "The gap in r²SCAN is typically 20 to 30% too narrow, by our tests."], "caution": "Some of these results are doubtful; see the notes after them.", "values": {"host_band_gap_eV": 5.96, "stable_charges": [1, 0, -2], "transition_levels": [{"charges": "+1/0", "above_valence_band_eV": 1.37, "below_conduction_band_eV": 4.59}, {"charges": "0/-2", "above_valence_band_eV": 2.13, "below_conduction_band_eV": 3.83}]}, "structure": {"cell": {"a": 9.765, "b": 6.091, "c": 7.182, "beta": 132.7}, "sites": [["Al", "2a", 0, 0, 0], ["Al", "2a", 0.0951, 0, 0.6771], ["Al", "2a", 0.5158, 0, 0.004], ["Al", "4b", 0.2637, 0.2519, 0.5113], ["Al", "4b", 0.3422, 0.2446, 0.1726], ["B", "2a", 0.5887, 0, 0.6741], ["N", "2a", 0.3235, 0, 0.0039], ["N", "2a", 0.4203, 0, 0.6709], ["N", "2a", 0.7938, 0, 0.9766], ["N", "2a", 0.9055, 0, 0.6749], ["N", "4b", 0.0727, 0.2707, 0.5221], ["N", "4b", 0.1504, 0.2458, 0.1743]], "relaxed_in": "r²SCAN", "starting_structure": "an ordered model of a disordered alloy, made by putting other elements into a structure from the Materials Project or the Crystallography Open Database and relaxing it with the learned potential PET-OMat"}, "ground_state": {"method": "r²SCAN", "program": "our DFT code", "energy_above_hull_meV_per_atom": 136, "magnetic_order": "none"}, "notes_on_the_results": {"notes": ["VASP then relaxed the perfect cell and six of the defect's structures in DD-RSH-CAM, on the same lattice. The perfect cell's atoms moved by up to 0.01 Å, which gained 0.01 eV, and the defect's structures were given the same moves beforehand. The valence-band top is the perfect cell's highest level, moved by r²SCAN's step from its k-point to the true top. The gap of 5.96 eV is DD-RSH-CAM's by our DFT code on r²SCAN's structure, plus the 0.01 eV by which relaxing widened it at the cell's k-point. DD-RSH-CAM's share of exact exchange falls from 100% at short range to 23% at long range, which is the inverse of the crystal's electronic permittivity, and is half way between at 0.3 Å.", "With r²SCAN, VASP also relaxed the states that are stable or nearly so in a larger supercell, of 240 atoms whose images lie 14.4 Å apart, and corrected them likewise. That changed their energies by −0.11 eV at 0, −0.13 eV at −1 and −0.35 eV at −2. DD-RSH-CAM wasn't run in that cell, and its energies at those charges are given the same changes. A still larger cell might move a level by up to as much again, either way.", "As the Fermi level rises through the gap, the defect's charge goes from +1 to 0, then −2. (+1/0) lies 1.37 eV above the valence-band top and 4.59 eV below the conduction-band bottom. (0/−2) lies 2.13 eV above the valence-band top and 3.83 eV below the conduction-band bottom. It takes more than one electron at once (negative U), and there the charge −1 lies 0.13 eV higher.", "Counting from the valence-band top, the study from r²SCAN's energies, in HSE06's gap of 5.1 eV, has (0/−1) unsettled at 1.37 eV; (−1/−2) at 1.72 eV. That puts (−1/−2) 3.37 eV below HSE06's conduction-band bottom. That study's energy at a charge of −1 isn't plain r²SCAN's, whose self-interaction tends to spread a carrier. The trapped hole's energy is taken from its orbital, as calculated in the same structure without that carrier.", "At a charge of −2, it has 4 N at 2.25 Å, where B had 4 N at 1.63 to 1.71 Å. At a charge of 0, it has 4 N at 2.25 to 2.55 Å, where B had 4 N at 1.63 to 1.71 Å, and 2 N atoms have moved 0.9 to 1.0 Å off their sites, and two N have formed a bond of 1.63 Å. At a charge of +1, with one unpaired electron and 70% of the atoms' spin on one N, it has 4 N at 2.23 to 2.47 Å, where B had 4 N at 1.63 to 1.71 Å, and 2 N atoms have moved 0.9 to 1.0 Å off their sites, and two N have formed a bond of 1.62 Å.", "The defect's own relaxation in DD-RSH-CAM gained 0.10 eV at +2, 0.15 eV at +1, 0.03 eV at 0, 0.03 eV at −1 and 0.02 eV at −2. With self-interaction taken out, the study in r²SCAN traps a hole 1.72 eV from the valence-band top, at a charge of −1. Methods can differ by half an eV or more on such a carrier, even on one structure.", "The following capture's numbers are only for information, and aren't settled, since one of its two states isn't counted as stable. At a charge of 0 the defect can capture an electron from the conduction-band bottom, which frees 3.70 eV. The atoms then move, by 5.6 amu^½ Å in mass-weighted distance, and give 3.50 eV to phonons, so the emission peaks at 0.20 eV. Of that relaxation, 0.20 eV is the correction for the cell's size, mostly for the ions' polarisation beyond it. The motion and its forces are only those within the cell. By the forces that set off that motion, the phonons' mean energy is 41 meV, and so the Huang–Rhys factor is 85. That makes the band 0.90 eV wide at half its height in the cold, and 1.10 eV at 300 K. The two states' parabolas cross 0.00 eV up, which is the classical barrier to capture without light. Any error in DD-RSH-CAM's gap passes into these energies. This capture is at the level (0/−1), 2.27 eV above the valence-band top and 3.70 eV below the conduction-band bottom. That isn't among the levels above, since the state at a charge of −1 misses being stable by 0.13 eV where it comes nearest. In that state, with one unpaired electron and 71% of the atoms' spin on one N, it has 4 N at 2.21 to 2.31 Å, where B had 4 N at 1.63 to 1.71 Å.", "The larger supercell lowers the level (+1/0) by 0.11 eV, or 2% of the gap. That move may be false, since the charge +1 wasn't run there and got no change.", "The functionals r²SCAN, HSE06 and DD-RSH-CAM agree that this defect can turn negative (an acceptor level), but not on whether it can also turn positive (a donor level): in r²SCAN it is stable at a charge of 0, −1 and −2; in HSE06 and DD-RSH-CAM at +1, 0 and −2. A level counts here however deep it is, and needn't dope the crystal. In r²SCAN a state at a disputed charge isn't counted, so that difference may not be real. Further charges may be stable in r²SCAN. Of the levels that can be compared, (+1/0) differs most: HSE06 and DD-RSH-CAM put it 14% and 23% of the way up their gaps, and differ by 9% of the gap. Levels that aren't settled in r²SCAN are left out of this comparison, and the functionals may differ more on those. These results aren't independent: each hybrid starts from r²SCAN's structures and spins and tries no other charge, and r²SCAN takes HSE06's band edges."]}, "run_times": {"this_property": ["Our DFT code, r²SCAN DFPT permittivity and Born charges with their ground state (16 atoms, 4×4×4 k-mesh, further k-points of its own for the field's response): 8 s on 16 vCPUs (AMD EPYC).", "Our DFT code, RPA@r²SCAN dielectric matrix at one q-point with its ground state (16 atoms, 4 k-points, 655 empty bands, 150 eV screening cutoff): 11 s on 16 vCPUs (AMD EPYC).", "Our DFT code, DD-RSH-CAM single point (16 atoms, 32 k-points): 24 s on 16 vCPUs (AMD EPYC).", "Our DFT code, r²SCAN single point (16 atoms, 4×4×4 k-mesh): 10 s on 4 vCPUs (AMD EPYC).", "Our DFT code, HSE06 single point (16 atoms, 32 k-points): 18 s on 16 vCPUs (AMD EPYC).", "Our DFT code, r²SCAN single point with band energies (16 atoms, 108 k-points, bands at 4 k-points): 11 s on 4 vCPUs (AMD EPYC).", "Our DFT code, r²SCAN DFPT Γ-point phonons, permittivity and Born charges with their ground state (16 atoms, 4×4×4 k-mesh, further k-points of its own for the field's response): 24 s on 16 vCPUs (AMD EPYC).", "pydefect, finite-size charge corrections, 47 runs: 2 to 7 s each on 4 vCPUs, summing to 1.9 min.", "Its runs, timed or not, include those on the perfect crystal, and the semilocal search for the defect's structures."]}}